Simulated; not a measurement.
{"formula": "RbNa3Ag2As2", "space_group": "Pm", "property": "relaxed structure and formation energy", "method": {"name": "r²SCAN+rVV10", "program": "dft"}, "notes": ["A learned potential took the relaxation's first steps, and DFT finished it. No distortion of lower symmetry was looked for, except any that an order of spins or orbitals brings, so the crystal may be unstable against one.", "The hull is built from a list of measured and predicted phases of these elements, in the same method. Most of those were relaxed by a learned potential and then loosely by DFT, which in a few left the potential's cell as it was.", "In our tests the cohesive energies of 22 transition metals missed by 0.4 eV per atom on average, and a compound carries its elements' errors in proportion.", "A label such as Na1 counts that element's sites, in the structure's order.", "The formation energy is relative to bcc Rb, bcc Na, fcc Ag and grey As.", "Our list of phases has no other structure of this formula, so none was compared."], "caution": "Some of these results are doubtful; see the notes after them.", "structure": {"cell": {"a": 5.761, "b": 5.662, "c": 6.327, "beta": 102.22}, "sites": [["Rb", "1a", 0, 0, 0], ["Na", "1a", 0.3614, 0, 0.6592], ["Na", "1b", 0.0902, 0.5, 0.3748], ["Na", "1b", 0.7272, 0.5, 0.6866], ["Ag", "2c", 0.5486, 0.2534, 0.1835], ["As", "1a", 0.8013, 0, 0.4734], ["As", "1b", 0.2958, 0.5, 0.8854]], "relaxed_in": "r²SCAN+rVV10", "before_relaxation": {"source": "a calculated one from the Open Quantum Materials Database", "space_group": "Pm", "cell": {"a": 5.879, "b": 5.757, "c": 6.283, "beta": 102.03}, "sites": [["Rb", "1a", 0, 0, 0], ["Na", "1a", 0.3607, 0, 0.6545], ["Na", "1b", 0.0769, 0.5, 0.3747], ["Na", "1b", 0.7095, 0.5, 0.6887], ["Ag", "2c", 0.5438, 0.2532, 0.1828], ["As", "1a", 0.7975, 0, 0.473], ["As", "1b", 0.2844, 0.5, 0.8878]]}}, "values": {"formation_energy_eV_per_atom": -0.404, "energy_above_hull_meV_per_atom": 50, "cohesive_energy_eV_per_atom": 2.49, "band_gap_eV": 0.75, "gap_is_direct": false, "least_direct_gap_eV": 1.27, "density_g_per_cm3": 4.28, "volume_Å3_per_atom": 25.22, "magnetic_order": "none", "dimensions_of_bonding": 3, "is_polar": true, "nearest_neighbours_Å": {"Ag–As": 2.53, "Na–As": 3.01, "Na–Na": 3.16, "Rb–As": 3.29}, "neighbours": {"Rb": "4 As (1 at 3.29, 1 at 3.43 and 2 at 3.46 Å), 5 Na (1 at 3.30, 2 at 3.62 and 2 at 3.66 Å) and 4 Ag (2 at 3.38 and 2 at 3.44 Å)", "Na1": "4 As (1 at 3.01, 1 at 3.19 and 2 at 3.23 Å), 1 Rb at 3.30 Å and 4 Na (2 at 3.51 and 2 at 3.54 Å)", "Na2": "4 Na (1 at 3.16, 2 at 3.54 and 1 at 3.78 Å), 4 As (1 at 3.20, 2 at 3.41 and 1 at 3.54 Å), 4 Ag (2 at 3.40 and 2 at 3.43 Å) and 2 Rb at 3.66 Å", "Na3": "4 As (1 at 3.01, 2 at 3.20 and 1 at 3.25 Å), 4 Na (1 at 3.16, 2 at 3.51 and 1 at 3.78 Å), 4 Ag (2 at 3.43 and 2 at 3.78 Å) and 2 Rb at 3.62 Å", "Ag": "2 As at 2.53 and 2.54 Å, 2 Ag at 2.79 and 2.87 Å, 2 Rb at 3.38 and 3.44 Å and 3 Na (1 at 3.40 and 2 at 3.43 Å)", "As1 and As2": "2 Ag at 2.53 to 2.54 Å (67 to 69° apart), 6 Na at 3.01 to 3.54 Å and 2 Rb at 3.29 to 3.46 Å"}, "lowest_mixture_of_other_formulas": [{"formula": "Na2AgAs", "space_group": "Cmcm", "share_of_atoms": 0.5, "formation_energy_eV_per_atom": -0.449, "structure_is_from": "the Materials Project"}, {"formula": "Rb3Ag3As2", "space_group": "R-3m", "share_of_atoms": 0.333, "formation_energy_eV_per_atom": -0.416, "structure_is_by_analogy": true}, {"formula": "Na3As", "space_group": "P6_3/mmc", "share_of_atoms": 0.167, "formation_energy_eV_per_atom": -0.544, "structure_is_from": "the Materials Project"}], "energy_above_that_mixture_meV_per_atom": 50}, "notes_on_the_results": {"notes": ["Through its 4 As, Na1 shares edges with 6 Na, and corners with 8 Na (Na–As–Na 119 to 136°). Through its 4 As, Na2 shares a face with 1 Na, edges with 2 Na, and corners with 13 Na (Na–As–Na 75 to 158°). Through its 4 As, Na3 shares a face with 1 Na, edges with 4 Na, and corners with 9 Na (Na–As–Na 75 to 158°). That count leaves out Rb and Ag.", "No moments survive from a start with parallel spins.", "The band gap is indirect, from the zone-boundary point k = (0, 0, 0.5) to Γ. The least direct gap lies at Γ. Here k is in the reciprocal axes of the conventional cell.", "At its size, the gap in r²SCAN+rVV10 is typically 20 to 40% too narrow, by our tests, and can be under half the real one."], "on_the_method": {"known_error": "On compounds with a large volume per atom in our tests, it missed measured formation enthalpies by 0.06 eV per atom and volumes by 1.7% on average. Its competing phases and elements may have used any of our builds. Put on one zero, their energies agreed within 0.13 meV per atom in nine of ten, but about one magnetic run in fifty ended in another state."}}, "run_times": {"relaxation_and_ground_state": ["The learned potential PET-MAD, first guess at the structure, which DFT may not use (8 atoms): 8 s on 4 vCPUs (AMD EPYC).", "r²SCAN+rVV10 single point, 3 runs (8 atoms): from 18 s (40 k-points, spin-polarised) to 28 s (192 k-points) on 4 vCPUs (Intel Xeon), summing to 73 s.", "r²SCAN+rVV10 relaxation (8 atoms, 90 k-points, 5 steps): 14 s on 16 vCPUs (Intel Xeon).", "r²SCAN+rVV10 single point with band energies (8 atoms, 120 k-points, bands at 208 k-points): 24 s on 16 vCPUs (Intel Xeon).", "r²SCAN+rVV10 single point with band energies (8 atoms, 120 k-points, bands at 21 k-points): 21 s on 4 vCPUs (Intel Xeon).", "Together these used 17 vCPU-minutes."]}}